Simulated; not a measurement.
{"formula": "Sr4PdTi3O12", "space_group": "P-1", "property": "Seebeck coefficient against doping and temperature", "of": {"carriers": "electrons"}, "method": {"name": "Boltzmann equation at a constant relaxation time, on r²SCAN's bands with spin–orbit coupling", "program": "The DFT code and BoltzTraP2 26.3.1", "known_error": "In our only tests with gaps over 1 eV in r²SCAN, on three oxides and TiCoSb, whose gaps reach 2.2 eV, it fell short of all 14 measured coefficients, typically by a third."}, "notes": ["Each mass is that of one parabolic band with as many electrons and the same conductivity or Seebeck coefficient. Those are of the electrons alone, and count the undoped crystal's own among them.", "While one sign of carrier conducts, the coefficient depends on how the relaxation time changes with energy, and not on its length. The second set of values has scattering in proportion to the density of states, which in doped crystals missed measurements by more, nearly always falling short, and sometimes had the wrong sign.", "Doping only moves the Fermi level in the static crystal's bands, which is crude at 10²¹ per cm³. Phonon drag and polarons are left out, and whether the crystal can be so doped or so heated isn't calculated.", "The remaining notes are on the crystal's structure and ground state.", "In our tests on compounds of Rh, Ir, Pd, Pt or Au with oxygen or a halogen, the gap in r²SCAN was typically 30 to 50% narrower than HSE06's, which may itself be too wide."], "caution": "Some of these results are doubtful; see the notes after them.", "values": {"net_doping_per_cm3": [1e+18, 1e+19, 1e+20, 1e+21], "seebeck_coefficient_microvolt_per_K": {"300 K": [-474, -276, -88, -38], "600 K": [-542, -344, -154, -66], "900 K": [-574, -399, -211, -90]}, "seebeck_coefficient_with_scattering_by_density_of_states_microvolt_per_K": {"300 K": [-466, -268, -76, -11], "600 K": [-516, -318, -118, -6], "900 K": [-540, -350, -151, -16]}, "seebeck_coefficient_by_axis_microvolt_per_K": {"best conducting": {"300 K": [-474, -275, -88, -26], "600 K": [-538, -340, -147, -47], "900 K": [-564, -387, -195, -68]}, "second": {"300 K": [-474, -275, -88, -26], "600 K": [-538, -340, -147, -47], "900 K": [-564, -387, -195, -68]}, "third": {"300 K": [-1078, -882, -592, -74], "600 K": [-920, -717, -470, -122], "900 K": [-770, -651, -431, -151]}}, "conductivity_over_relaxation_time_1e18_per_ohm_m_s": {"300 K": [0.073, 0.72, 6.8, 44], "600 K": [0.067, 0.66, 6.2, 42], "900 K": [0.066, 0.59, 5.6, 40]}, "conductivity_over_relaxation_time_by_axis_1e18_per_ohm_m_s": {"best conducting": {"300 K": [0.11, 1.1, 10, 49], "600 K": [0.099, 0.98, 9.2, 47], "900 K": [0.094, 0.85, 7.9, 44]}, "second": {"300 K": [0.11, 1.1, 10, 49], "600 K": [0.099, 0.98, 9.2, 47], "900 K": [0.094, 0.85, 7.9, 44]}, "third": {"300 K": [4.2e-05, 0.00047, 0.02, 33], "600 K": [0.0021, 0.022, 0.4, 33], "900 K": [0.0095, 0.086, 1.1, 32]}}, "undoped_seebeck_coefficient_microvolt_per_K": {"600 K": -774, "900 K": -526}, "undoped_seebeck_coefficient_with_scattering_by_density_of_states_microvolt_per_K": {"600 K": -969, "900 K": -637}, "undoped_seebeck_coefficient_by_axis_microvolt_per_K": {"best conducting": {"600 K": -794, "900 K": -539}, "second": {"600 K": -794, "900 K": -540}, "third": {"600 K": 158, "900 K": -330}}, "undoped_conductivity_over_relaxation_time_1e18_per_ohm_m_s": {"600 K": 0.00033, "900 K": 0.021}, "undoped_conductivity_over_relaxation_time_by_axis_1e18_per_ohm_m_s": {"best conducting": {"600 K": 0.00049, "900 K": 0.03}, "second": {"600 K": 0.00049, "900 K": 0.03}, "third": {"600 K": 2.1e-05, "900 K": 0.0039}}, "undoped_carriers_of_each_sign_per_cm3": {"600 K": 4500000000000000.0, "900 K": 3.2e+17}, "fermi_level_above_the_conduction_band_bottom_eV": {"300 K": [-0.09, -0.03, 0.07, 0.36], "600 K": [-0.22, -0.1, 0.05, 0.35], "900 K": [-0.37, -0.19, 0.01, 0.33]}, "conductivity_mass_in_electron_masses": {"300 K": [0.39, 0.39, 0.42, 0.65], "600 K": [0.42, 0.43, 0.45, 0.67], "900 K": [0.47, 0.48, 0.5, 0.7]}, "seebeck_mass_in_electron_masses": {"300 K": [0.86, 0.84, 0.67, 1.3], "600 K": [0.73, 0.72, 0.68, 1.1], "900 K": [0.75, 0.75, 0.76, 1.1]}, "highest_power_factor_over_relaxation_time_1e10_W_per_m_K2_s": {"300 K": 7.1, "600 K": 19, "900 K": 33}, "doping_at_that_power_factor_per_cm3": {"300 K": 3e+19, "600 K": 9e+20, "900 K": 8e+20}, "seebeck_coefficient_at_that_power_factor_microvolt_per_K": {"300 K": -171, "600 K": -71, "900 K": -101}, "with_a_coefficient_of_at_least_100_microvolt_per_K": {"highest_power_factor_over_relaxation_time_1e10_W_per_m_K2_s": {"600 K": 15}, "doping_at_that_power_factor_per_cm3": {"600 K": 9e+19}, "seebeck_coefficient_at_that_power_factor_microvolt_per_K": {"600 K": -160}}, "gap_of_these_bands_eV": 1.16}, "structure": {"cell": {"a": 5.515, "b": 5.515, "c": 7.85, "alpha": 90, "beta": 90.06, "gamma": 90}, "sites": [["Sr", "2i", 0.0004, 0.4999, 0.7481], ["Sr", "2i", 0.4995, 0.9997, 0.2519], ["Pd", "1a", 0, 0, 0], ["Ti", "1b", 0, 0, 0.5], ["Ti", "1e", 0.5, 0.5, 0], ["Ti", "1h", 0.5, 0.5, 0.5], ["O", "2i", -0.0001, 0.9955, 0.2528], ["O", "2i", 0.2205, 0.2853, 0.002], ["O", "2i", 0.2339, 0.7337, 0.5018], ["O", "2i", 0.2663, 0.2339, 0.4982], ["O", "2i", 0.2853, 0.7795, 0.9979], ["O", "2i", 0.5, 0.4963, 0.7497]], "relaxed_in": "r²SCAN", "starting_structure": "a guess, made by putting other elements into another crystal's structure, and relaxing or resizing it with learned potentials"}, "ground_state": {"method": "r²SCAN", "program": "dft", "energy_above_hull_meV_per_atom": 0, "magnetic_order": "none"}, "notes_on_the_results": {"notes": ["The undoped crystal's own electrons and holes change the coefficient by 10 μV/K or more up to 10¹⁸ per cm³ at 900 K, and the second set's often at heavier doping and lower temperature too. Those values hang on the gap, and on giving electrons and holes the same relaxation time. r²SCAN usually makes a gap too narrow.", "The bands have a gap of 1.16 eV, against a gap of 1.16 eV without spin–orbit coupling.", "Within 0.3 eV of their bottom, the conduction bands have minima at Γ (one valley) and at the zone-boundary point k = (0.5, −0.5, 0) (one valley, 0.18 eV higher). Here k is in the reciprocal axes of the conventional cell. Valleys with a barrier of under 15 meV between them count as one. Where two bands cross, the interpolation can make the crossing look like a valley.", "The sums count the calculated bands' states within 1.2 eV of the band edges, with BoltzTraP2's limit on the Fermi function's argument (fd._FD_XMAX) set to 60. For the second set, our script finds the mean squared velocity at each energy in bins of 0.005 meV, on up to eight randomly shifted k-meshes.", "BoltzTraP2 interpolated the bands from 614 k-points that symmetry leaves distinct, and misses further points near the edges by about 2 meV. As a check, the sums were repeated with those further points in the interpolation, with other random shifts. That changes the given tables of Seebeck coefficients and conductivities by 1% or less, with a coefficient's size taken as at least 86 μV/K and at most 500.", "The undoped values hang on the gap, and the coefficient above all on the assumption that electrons and holes have the same relaxation time. At 600 K they hold only for a perfect crystal, since a real one's defects can outnumber so few carriers. At 300 K so few carriers cross the gap that they aren't given.", "The values without an axis are for grains of all orientations side by side. In so low a symmetry the axes are the conductivity's principal ones, which are found anew at each doping and temperature. It can conduct under 5% as well along the third as it does at best, so the coefficient there is of little use, and a few carriers of the other sign can set it.", "The highest power factor is sought among the dopings of 10¹⁷ to 10²¹ per cm³ that give the coefficient the carriers' own sign, and leave the Fermi level within 0.5 eV of the gap. At 600 K its coefficient is under 100 μV/K in size, so the carriers' own conduction of heat would leave a poor thermoelectric.", "The remaining notes are on the crystal's structure and ground state.", "The crystal's structure is within 0.1 Å of space group P4/m."]}, "run_times": {"this_property": ["r²SCAN+SOC single point with band energies, 5 runs (20 atoms, 36 k-points): from 38 s (bands at 76 k-points) to 73 s (bands at 149 k-points) on 16 vCPUs, summing to 4.6 min.", "BoltzTraP2, band interpolation and Boltzmann transport, 2 runs (20 atoms, 15 bands): 17 s (646 irreducible k-points) and 19 s (614 irreducible k-points) on 4 vCPUs (AMD EPYC).", "BoltzTraP2, band interpolation and search for valleys (20 atoms, 15 bands, 614 irreducible k-points): 4 s on 4 vCPUs (AMD EPYC).", "Together these used 77 vCPU-minutes."]}}